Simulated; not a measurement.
{"formula": "C4H8Br2N4Zn", "space_group": "P2_1/c", "property": "electric field gradients and quadrupole couplings", "method": {"name": "r²SCAN+rVV10", "program": "dft", "known_error": "In our tests on 74 crystals, 83 quadrupole couplings of various elements lay typically 10% from the measured ones, and within 25% four times in five, though small ones can be far off."}, "notes": ["The gradients are for atoms at rest. Vzz is the tensor's principal value of largest size. A coupling is the size of eQVzz/h, for the isotope's tabulated quadrupole moment Q (Stone, IAEA, INDC(NDS)-0833, 2021). A site's number counts its element's sites in the structure's order.", "Our tests had no ²H, and no ¹⁴N in a molecule. Where water or a CH₃, NH₃ or NH₄ group turns, a measured coupling is an average, and can be far smaller.", "The remaining notes are on the crystal's structure and ground state.", "In a crystal of molecules, the gap in r²SCAN+rVV10 was typically 35 to 45% narrower than by G₀W₀ in our tests."], "caution": "Some of these results are doubtful; see the notes after them.", "values": {"sites": {"Zn": {"Vzz_1e21_V_per_m2": 0.73, "asymmetry": 0.62, "isotope": "67Zn", "quadrupole_coupling_size_MHz": 2.16, "highest_NQR_line_MHz": 0.608}, "C1": {"Vzz_1e21_V_per_m2": 1.65, "asymmetry": 0.32}, "C2": {"Vzz_1e21_V_per_m2": -2.5, "asymmetry": 0.5}, "C3": {"Vzz_1e21_V_per_m2": -2.43, "asymmetry": 0.5}, "C4": {"Vzz_1e21_V_per_m2": 1.68, "asymmetry": 0.12}, "N1": {"Vzz_1e21_V_per_m2": 7.24, "asymmetry": 0.39, "isotope": "14N", "quadrupole_coupling_size_MHz": 3.58, "highest_NQR_line_MHz": 3.03}, "N2": {"Vzz_1e21_V_per_m2": 7.24, "asymmetry": 0.38, "isotope": "14N", "quadrupole_coupling_size_MHz": 3.58, "highest_NQR_line_MHz": 3.02}, "N3": {"Vzz_1e21_V_per_m2": -7.11, "asymmetry": 0.58, "isotope": "14N", "quadrupole_coupling_size_MHz": 3.51, "highest_NQR_line_MHz": 3.14}, "N4": {"Vzz_1e21_V_per_m2": -12.5, "asymmetry": 0.85, "isotope": "14N", "quadrupole_coupling_size_MHz": 6.18, "highest_NQR_line_MHz": 5.94}, "H1": {"Vzz_1e21_V_per_m2": 2.76, "asymmetry": 0.05, "isotope": "2H", "quadrupole_coupling_size_MHz": 0.191, "highest_NQR_line_MHz": 0.145}, "H2": {"Vzz_1e21_V_per_m2": 2.76, "asymmetry": 0.04, "isotope": "2H", "quadrupole_coupling_size_MHz": 0.191, "highest_NQR_line_MHz": 0.145}, "H3": {"Vzz_1e21_V_per_m2": 2.76, "asymmetry": 0.04, "isotope": "2H", "quadrupole_coupling_size_MHz": 0.191, "highest_NQR_line_MHz": 0.145}, "H4": {"Vzz_1e21_V_per_m2": 2.71, "asymmetry": 0.04, "isotope": "2H", "quadrupole_coupling_size_MHz": 0.187, "highest_NQR_line_MHz": 0.142}, "H5": {"Vzz_1e21_V_per_m2": 3.38, "asymmetry": 0.17, "isotope": "2H", "quadrupole_coupling_size_MHz": 0.233, "highest_NQR_line_MHz": 0.185}, "H6": {"Vzz_1e21_V_per_m2": 2.73, "asymmetry": 0.06, "isotope": "2H", "quadrupole_coupling_size_MHz": 0.188, "highest_NQR_line_MHz": 0.144}, "H7": {"Vzz_1e21_V_per_m2": 2.73, "asymmetry": 0.04, "isotope": "2H", "quadrupole_coupling_size_MHz": 0.189, "highest_NQR_line_MHz": 0.144}, "H8": {"Vzz_1e21_V_per_m2": 3.35, "asymmetry": 0.17, "isotope": "2H", "quadrupole_coupling_size_MHz": 0.231, "highest_NQR_line_MHz": 0.183}, "Br1": {"Vzz_1e21_V_per_m2": 24.3, "asymmetry": 0.05, "Vzz_axis": "towards a neighbouring Zn", "isotope": "79Br", "quadrupole_coupling_size_MHz": 181, "highest_NQR_line_MHz": 90.8}, "Br2": {"Vzz_1e21_V_per_m2": 22.5, "asymmetry": 0.21, "Vzz_axis": "towards a neighbouring Zn", "isotope": "79Br", "quadrupole_coupling_size_MHz": 168, "highest_NQR_line_MHz": 84.4}}}, "structure": {"cell": {"a": 6.929, "b": 12.441, "c": 10.996, "beta": 98.15}, "sites": [["Zn", "4e", 0.0913, 0.1023, 0.3973], ["C", "4e", 0.1764, 0.5304, 0.3798], ["C", "4e", 0.2061, 0.0249, 0.7658], ["C", "4e", 0.3476, 0.1229, 0.6374], ["C", "4e", 0.4908, 0.1928, 0.5894], ["N", "4e", 0.1119, 0.01, 0.6546], ["N", "4e", 0.2003, 0.0718, 0.5739], ["N", "4e", 0.3509, 0.0967, 0.7577], ["N", "4e", 0.483, 0.1296, 0.8576], ["H", "4e", 0.0397, 0.5747, 0.3671], ["H", "4e", 0.1769, 0.028, 0.9538], ["H", "4e", 0.2964, 0.5866, 0.4059], ["H", "4e", 0.4217, 0.2331, 0.0521], ["H", "4e", 0.3863, 0.5944, 0.65], ["H", "4e", 0.3909, 0.7131, 0.838], ["H", "4e", 0.449, 0.6511, 0.9842], ["H", "4e", 0.4988, 0.2108, 0.8508], ["Br", "4e", 0.0637, 0.7283, 0.6104], ["Br", "4e", 0.3441, 0.0967, 0.2724]], "relaxed_in": "r²SCAN+rVV10", "starting_structure": "a measured one from the Crystallography Open Database"}, "ground_state": {"method": "r²SCAN+rVV10", "program": "dft", "energy_above_hull_meV_per_atom": 197, "magnetic_order": "none"}, "notes_on_the_results": {"notes": ["By Löwdin's projections, Br1's p orbital along the axis of Vzz holds 1.78 electrons, and the two across it 1.97 each on average; Br2's p orbital along the axis of Vzz holds 1.79 electrons, and the two across it 1.95 each on average. These counts move charge from anions to cations, so they compare only between sites with like neighbours, and to about 0.03 electron. In our tests an imbalance of under 0.2 electron followed the gradient poorly.", "Where the asymmetry is near 1, Vzz's sign and axis say little.", "The remaining notes are on the crystal's structure and ground state.", "Its volume ends 6% smaller than in the measured structure from which it began. The calculation leaves out thermal and zero-point expansion."]}, "run_times": {"this_property": ["r²SCAN+rVV10 single point with electric field gradients (76 atoms, 54 k-points): 42 s on 16 vCPUs (Intel Xeon).", "r²SCAN+rVV10 single point (76 atoms, 54 k-points): 1.9 min on 16 vCPUs (Intel Xeon).", "Together these used 42 vCPU-minutes."]}}